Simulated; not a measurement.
{"formula": "Mn6Ga5", "space_group": "P6_3/mmc", "property": "electric field gradients and quadrupole couplings", "method": {"name": "r²SCAN", "program": "dft", "known_error": "In our tests on 74 crystals, none a known magnet or with a U, 83 quadrupole couplings lay typically 10% from the measured ones, but small ones can be far off, and in four salts with nearly degenerate d orbitals Fe's Mössbauer splittings were mostly 1.6 to 3 times too large."}, "notes": ["The gradients are for atoms at rest. Vzz is the tensor's principal value of largest size. A coupling is the size of eQVzz/h, for the isotope's tabulated quadrupole moment Q (Stone, IAEA, INDC(NDS)-0833, 2021). A site's number counts its element's sites in the structure's order.", "The remaining notes are on the crystal's structure and ground state.", "r²SCAN can give a metal moments that are too large, or that the real one lacks, and can choose the wrong order.", "r²SCAN's large moments on Mn made several metals' volumes over 5% too large in our tests."], "caution": "Some of these results are doubtful; see the notes after them.", "structure": {"cell": {"a": 8.381, "c": 5.334}, "sites": [["Mn", "6g", 0.5, 0, 0], ["Mn", "6h", 0.1552, 0.3104, 0.25], ["Ga", "2a", 0, 0, 0], ["Ga", "2c", "1/3", "2/3", 0.25], ["Ga", "6h", 0.7988, 0.5976, 0.25]], "relaxed_in": "r²SCAN", "starting_structure": "a guess, made by putting other elements into another crystal's structure, and relaxing or resizing it with learned potentials"}, "values": {"sites": {"Mn1": {"Vzz_1e21_V_per_m2": -3.95, "asymmetry": 0.91, "isotope": "55Mn", "quadrupole_coupling_size_MHz": 31.5, "highest_NQR_line_MHz": 8.46}, "Mn2": {"Vzz_1e21_V_per_m2": -1.7, "asymmetry": 0.07, "isotope": "55Mn", "quadrupole_coupling_size_MHz": 13.6, "highest_NQR_line_MHz": 4.07}, "Ga1": {"Vzz_1e21_V_per_m2": 0.55, "asymmetry": 0.41, "Vzz_axis": "at 69° to its shortest bond (to Mn)", "isotope": "69Ga", "quadrupole_coupling_size_MHz": 2.26, "highest_NQR_line_MHz": 1.16}, "Ga2": {"Vzz_1e21_V_per_m2": 10.4, "asymmetry": 0.12, "Vzz_axis": "along c", "isotope": "69Ga", "quadrupole_coupling_size_MHz": 42.8, "highest_NQR_line_MHz": 21.5}, "Ga3": {"Vzz_1e21_V_per_m2": 11.4, "asymmetry": 0.67, "Vzz_axis": "at right angles to c", "isotope": "69Ga", "quadrupole_coupling_size_MHz": 47.0, "highest_NQR_line_MHz": 25.2}}}, "ground_state": {"method": "r²SCAN", "program": "dft", "energy_above_hull_meV_per_atom": 32, "magnetic_order": "antiferromagnetic"}, "notes_on_the_results": {"notes": ["By Löwdin's projections, Ga1's p orbital along the axis of Vzz holds 0.79 electrons, and the two across it 0.85 each on average; Ga2's p orbital along the axis of Vzz holds 0.68 electrons, and the two across it 0.98 each on average; Ga3's p orbital along the axis of Vzz holds 0.65 electrons, and the two across it 0.96 each on average. These counts move charge from anions to cations, so they compare only between sites with like neighbours, and to about 0.03 electron. In our tests such counts followed large changes of a gradient, but not always those of about 10%.", "At Mn1 and Mn2, a coarser mesh of k-points may change the gradient by up to a quarter, or by 0.04 × 10²¹ V/m² where it is small.", "The gradients are those of the magnetic state, whose order, uneven filling of the orbitals or slight distortion can give a site a gradient or an asymmetry that the structure's symmetry forbids. Where it makes a site's atoms differ, the largest is given. Vzz runs from −10.5 to +11.4 at Ga3, from −3.95 to +3.75 at Mn1 and from −1.70 to +1.31 at Mn2. An NQR line leaves out the hyperfine field of that order, which would split it.", "Where the asymmetry is near 1, Vzz's sign and axis say little.", "The remaining notes are on the crystal's structure and ground state.", "Learned potentials relaxed some other structures of this formula and put them higher, and DFT didn't calculate them, so one may still be lower.", "In its magnetic order, a distortion strains the crystal by up to 0.5% and shifts atoms by up to 0.06 Å, which is averaged out in the structure that is given."]}, "run_times": {"this_property": ["r²SCAN single point with electric field gradients, 2 runs (44 atoms, spin-polarised): 4.0 min (108 k-points) and 7.0 min (168 k-points) on 16 vCPUs (AMD EPYC).", "r²SCAN single point (44 atoms, 162 k-points, spin-polarised): 7.3 min on 16 vCPUs (AMD EPYC).", "Together these used 4.9 vCPU-hours."]}}